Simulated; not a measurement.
{"formula": "Ca3Ni4Sn4", "space_group": "I-43m", "property": "orbital make-up of the electronic states", "method": {"name": "r²SCAN, with Löwdin's projections of the states", "program": "our DFT code", "known_error": "In our tests on 61 crystals, our DFT code and VASP agreed within 0.05 eV on a centre and 1 point on a share nine times in ten, but another choice of orbitals often changes a share by 10 to 60% of itself, and typically moves a centre by 0.1 eV, or by 0.3 for an early metal's d and 0.7 for a metal's p."}, "notes": ["Our DFT code projects the states on free atoms' orbitals, made orthogonal by Löwdin's method, and our own script averages over energy, so counts and shares are approximate.", "A shell's centre is the mean energy of the middle 80% of its filled states, over all its element's atoms, and its marks are the means around their 10% and 90% points. Its count includes its share of the bonds, so a formally empty shell has one too.", "Energies are from the Fermi level, and states are counted down to −12 eV, or −17 for Sn 5s and Sn 5p. A shell may have gaps between its marks, so its centre is a mean and needn't be a level. Weight in a distant band can pull a mark far out, and the centre too.", "Densities of states are of both spins, and are converged to about 5%, except beside narrow peaks and in dips. Those at the Fermi level are averaged over about 0.1 eV, so beside a steep edge they take in its tail.", "The rest of the states lies in shells that aren't named, such as most elements' outer s, or in no orbital, as between the atoms. Most metals' empty p shells aren't projected on, so their neighbours' counts and shares take in part of that weight.", "The empty d shell of Ca is projected on for the shares, and not for the counts.", "The d shell of Ca is wide enough to take in part of the neighbours' states, so its weight at the Fermi level can be too high.", "These states are calculated without spin–orbit coupling, which would split Sn 5p."], "caution": "The crystal's structure or ground state is in some doubt; see the notes after the results.", "values": {"filled_shells": {"Ni 3d": {"electrons_per_atom": 8.9, "centre_eV": -2.1, "lower_mark_eV": -3.4, "upper_mark_eV": -1.0}, "Sn 5s": {"electrons_per_atom": 1.6, "centre_eV": -7.89, "lower_mark_eV": -9.3, "upper_mark_eV": -4.1}, "Sn 5p": {"electrons_per_atom": 3.4, "centre_eV": -2.85, "lower_mark_eV": -4.9, "upper_mark_eV": -0.7}}, "states_at_the_fermi_level_per_eV_per_atom": 0.61, "mean_states_per_eV_per_atom_in_ranges_from_the_fermi_level": {"−1.5 to 0 eV": 0.71, "−0.3 to 0 eV": 0.33, "0 to 0.3 eV": 0.67, "0 to 1.5 eV": 0.54}, "shares_at_the_fermi_level_percent": {"Ni 3d": 52, "Sn 5p": 28, "Ca 3d": 15, "Sn 5s": 2, "the rest": 4}, "states_at_the_fermi_level_per_eV_per_atom_of_its_element": {"Ca 3d": 0.33, "Ni 3d": 0.87, "Sn 5s": 0.025, "Sn 5p": 0.47}}, "structure": {"cell": {"a": 7.718}, "sites": [["Ca", "6b", 0, 0.5, 0.5], ["Ni", "8c", 0.1197, 0.1197, 0.1197], ["Sn", "8c", 0.3031, 0.3031, 0.3031]], "relaxed_in": "r²SCAN", "starting_structure": "a calculated one from the Alexandria database"}, "ground_state": {"method": "r²SCAN", "program": "our DFT code", "energy_above_hull_meV_per_atom": 16, "magnetic_order": "ferromagnetic"}, "notes_on_the_results": {"notes": ["Within 1.5 eV of the Fermi level the density of states, per eV and atom and averaged over about 0.1 eV, is highest (1.68) at the lower end of that range. Within 1.5 eV of the Fermi level it is lowest (0.29) at −0.15 eV.", "The remaining notes are on the crystal's structure and ground state.", "DFT often gives a metal weak moments that the real one lacks, so this one's may not be real."]}, "run_times": {"this_property": ["Our DFT code, r²SCAN single point with density of states, 2 runs (11 atoms, 7×7×7 k-mesh, 12×12×12 k-mesh for the density of states, spin-polarised): 47 to 60 s each on 16 vCPUs (AMD EPYC).", "Of these, the runs added for the analysis of the shells (methods run: r²SCAN) used 16 vCPU-minutes.", "Of these, the runs added for the analysis of the Fermi level (methods run: r²SCAN) used 13 vCPU-minutes.", "A calculation may also rest on runs that weren't added for it."]}}